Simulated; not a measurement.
{"formula": "CsLi2UCl6", "space_group": "C2/c", "property": "magnetic ground state among collinear orders", "method": {"name": "r²SCAN+U (U = 1 eV on uranium)", "program": "dft", "known_error": "On oxides and halides of Ce and uranium we have tested it on only two measured magnets, which are too few to give its error."}, "notes": ["The moments are spins alone, and a site's is that within a sphere whose radius is about 0.4 of its atom's shortest bond.", "The values with spin–orbit coupling rest on a further run, with no atom moved and the spins started along c. All the others leave it out. A small change in an actinide's spin doesn't show that the coupling matters little.", "The moments on uranium are the spins alone, without the orbital moment, which opposes the spin and is usually as large or larger. The real moments on uranium, and their order, may be quite different, or they may vanish.", "In our tests on UO₂, CeO₂ and CeF₃, the gap in r²SCAN+U was about 1 to 3 eV too narrow (against the measured gaps in Chen and Kaltsoyannis, J. Phys. Chem. C 126, 11426, 2022; Lukens et al., Chemical Science, 2023; and Itoh et al., Journal of Luminescence, 2009).", "With spin–orbit coupling a gap in r²SCAN+U is usually too narrow, so it needn't be nearer the real one than the gap without."], "caution": "Some of these results are doubtful; see the notes after them.", "structure": {"cell": {"a": 12.576, "b": 12.697, "c": 8.641, "beta": 111.74}, "sites": [["Cs", "4e", 0, 0.1113, 0.25], ["Li", "8f", 0.1978, 0.4433, 0.1371], ["U", "4e", 0, 0.6989, 0.25], ["Cl", "8f", 0.0324, 0.3473, 0.0735], ["Cl", "8f", 0.1246, 0.1323, 0.698], ["Cl", "8f", 0.2005, 0.4247, 0.8459]], "relaxed_in": "r²SCAN+U (U = 1 eV on uranium)", "starting_structure": "a calculated one from the Alexandria database"}, "values": {"magnetic_order": "ferromagnetic", "kind_of_order_is_decided_in_this_method": false, "net_moment_μB_per_formula_unit": 3.0, "magnetisation_T": 0.11, "site_moments_μB": {"U": 2.69}, "with_spin_orbit": {"sizes_of_spin_moments_μB": {"U": 2.59}, "net_spin_moment_μB_per_formula_unit": 2.9}, "without_it_on_the_same_k_points": {"sizes_of_spin_moments_μB": {"U": 2.69}, "net_spin_moment_μB_per_formula_unit": 3.0}, "list_of_orders": [{"order": "spins opposed in all of the U–U pairs at 6.31 Å and half at 6.65 Å", "energy_meV_per_magnetic_atom": -0.5}, {"order": "spins opposed in none of the U–U pairs at 6.31 Å and half at 6.65 Å", "energy_meV_per_magnetic_atom": -0.5}, {"order": "spins opposed in all of the U–U pairs at 6.31 Å and none at 6.65 Å", "energy_meV_per_magnetic_atom": -0.3}, {"order": "spins opposed in half of the U–U pairs at 6.31 Å and all at 6.65 Å", "energy_meV_per_magnetic_atom": -0.3}, {"order": "parallel spins", "energy_meV_per_magnetic_atom": 0}]}, "ground_state": {"method": "r²SCAN+U", "program": "dft", "energy_above_hull_meV_per_atom": 67}, "notes_on_the_results": {"notes": ["By their coarse meshes of k-points, the list's energies can be several meV off.", "The lowest orders that were compared lie within 1 meV per magnetic atom of each other, so in this method the crystal would order only below about 10 K, if at all, unless other pairs of spins couple more strongly.", "The crystal's relaxation moved far from the starting structure.", "The magnetic order is undecided, since the lowest states are too close to rank with confidence. One of them has opposed spins and no net moment, and the values are for another.", "No state is clearly lower than this one, of those found from ten collinear starts. The list's distances and energies, per U, are from rougher runs with fewer k-points, on the structure relaxed from parallel spins. With the full k-points, and relaxed only where that promised a gain, the best other state lies 0.1 meV per U lower. That is so slight that parallel spins are shown by convention. The list leaves out further states, from −0.3 up.", "The electrons with a U may settle in several states, and this is the lowest that a search found in this cell."]}}